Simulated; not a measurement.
{"formula": "Zr3Au2Zn9", "space_group": "Immm", "property": "Mössbauer parameters", "of": {"nucleus": "197Au"}, "method": {"name": "r²SCAN", "program": "dft", "known_error": "Those of linear gold(I) were 11 to 38% too small, and those of square-planar gold(III) up to 1.9 mm/s off, most of all where the measured one is near zero."}, "notes": ["Spin–orbit coupling is left out, which can move the gradients at and beside Au. In our tests it moved some heavy elements' by next to nothing, and Bi's in Bi₂Se₃ by over half.", "The line was fitted to shifts from −1.47 to +2.45 mm/s, so one outside that range may be further off."], "values": {"sites": {"Au": {"isomer_shift_mm_per_s": null, "quadrupole_splitting_mm_per_s": -1.52, "Vzz_1e21_V_per_m2": -14.3, "asymmetry": 0.16, "Vzz_axis": "along c"}}}, "structure": {"cell": {"a": 4.195, "b": 8.882, "c": 12.256}, "sites": [["Zr", "2a", 0, 0, 0], ["Zr", "4i", 0, 0, 0.2901], ["Au", "4h", 0, 0.1751, 0.5], ["Zn", "2d", 0.5, 0, 0.5], ["Zn", "8l", 0, 0.2788, 0.143], ["Zn", "8l", 0, 0.3667, 0.3427]], "relaxed_in": "r²SCAN", "starting_structure": "a calculated one from the Alexandria database"}, "ground_state": {"method": "r²SCAN", "program": "dft", "energy_above_hull_meV_per_atom": 25, "magnetic_order": "none"}, "notes_on_the_results": {"notes": ["The parameters are for atoms at rest. Velocities are for the γ ray of 77.3 keV. The splitting has the sign of eQVzz, for the ground level's tabulated quadrupole moment Q of +547 mb (Stone, IAEA, INDC(NDS)-0833, 2021).", "At Au the isomer shift comes out as +2.88 mm/s.", "By Löwdin's projections in the DFT code, Au's d orbitals hold 9.69 electrons, and dxy + dx²−y² − (dxz + dyz)/2 − dz² is +0.03, with z along the axis of Vzz. These counts move charge from anions to cations, so they compare only between sites with like neighbours, and to about 0.03 electron. A positive imbalance makes Vzz more positive, but uneven p orbitals, which aren't counted, often outweigh it.", "The isomer shift is against a source in Pt, from the density at the nucleus by a straight line that is fitted to the measured shifts of 12 sites. It misses those by nearly a fifth of their range, so the shift isn't given as a value."]}, "run_times": {"this_property": ["r²SCAN single point with electric field gradients (14 atoms, 864 k-points): 87 s on 4 vCPUs (Intel Xeon).", "r²SCAN single point with electric field gradients on a coarser k-mesh as a check (14 atoms, 400 k-points): 81 s on 4 vCPUs (Intel Xeon).", "r²SCAN single point (14 atoms, 400 k-points): 20 s on 16 vCPUs (AMD EPYC).", "Together these used 17 vCPU-minutes."]}}